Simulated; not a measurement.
{"formula": "Y5Ru2", "space_group": "C2/c", "property": "surface energy and work function", "of": {"face": "(1 0 0)", "termination": "Y, with Ru at 1.64 Å beneath it as cut"}, "method": {"name": "r²SCAN on a slab", "program": "dft", "known_error": "In our r²SCAN tests, work functions were 0.2 eV too low on average and up to 0.7 (37 faces of 16 crystals), and five elements' mean surface energies within 21% of measurement; compounds' are untested."}, "notes": ["The surface stress is rough: in our test on one face of a metal, it went from 0.8 to 1.9 N/m with the mesh and the thickness.", "The cut breaks 30.1 Y–Y (3.54 to 3.63 Å) and 8.6 Y–Ru (3.06 Å) bonds per nm², for the two new faces together.", "The slab is bare and stoichiometric. A learned potential (PET-OMat) chose its cut and starting positions, from which r²SCAN relaxed it. A reconstruction may have been missed, and no other thickness was tried."], "structure": {"cell": {"a": 15.847, "b": 6.387, "c": 7.271, "beta": 97.19}, "sites": [["Y", "4e", 0, 0.0766, 0.25], ["Y", "8f", 0.0935, 0.3905, 0.9114], ["Y", "8f", 0.2156, 0.0759, 0.3154], ["Ru", "8f", 0.1113, 0.2164, 0.5767]], "relaxed_in": "r²SCAN", "starting_structure": "a calculated one from the Materials Project", "slab": {"atoms": 28, "thickness_A": 15.7, "surface_cell": {"a": 6.39, "b": 7.27, "gamma": 90.0}}}, "values": {"surface_energy_J_per_m2": 1.1, "work_function_eV": 2.57, "tensile_surface_stress_averaged_over_directions_N_per_m": 1.3, "outer_atoms_move_out_from_slab_middle_A": {"Y": -0.1}}, "ground_state": {"method": "r²SCAN", "program": "dft", "energy_above_hull_meV_per_atom": 0, "magnetic_order": "none"}, "run_times": {"this_property": ["The learned potential PET-OMat, first guess at the structure, which DFT may not use (14 atoms): 15 s on 4 vCPUs (AMD EPYC).", "The learned potential PET-OMat, screening and relaxations of candidate slabs, 3 runs (at most 112 atoms): from 41 s (1 face) to 3.6 min (15 faces) on 16 vCPUs (Intel Xeon), summing to 5.0 min.", "r²SCAN relaxation in a fixed cell, 3 runs (28 atoms, cell with vacuum): from 49 s (30 k-points, 5 steps) to 70 s (25 k-points, 6 steps) on 16 vCPUs (AMD EPYC), summing to 2.9 min.", "r²SCAN single point, 6 runs: from 38 s (28 atoms, 72 k-points, cell with vacuum) to 74 s (28 atoms, 56 k-points, cell with vacuum) on 16 vCPUs (AMD EPYC), summing to 5.3 min.", "Together these used 3.5 vCPU-hours.", "These runs were for 3 cuts of its faces together."]}}